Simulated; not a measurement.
{"fragment": "Cu(CH3NC(CH3)NCH2)", "formula": "CuC4H8N2", "face": "θ-CuAl₂(001)", "about": "Part of a network of reactions for the thermal atomic layer deposition of CuAl2 on itself. The slab was cut from the crystal at rev-vdW-DF2's lattice (a = 6.044, c = 4.870 Å), and is 7.1 Å thick, with its lowest 55% of atoms held and Al outermost. In rev-vdW-DF2 it had the lowest surface energy of 29 endings of 9 low-index faces that aren't polar, each in its smallest cell, at chemical potentials midway between those of the film's equilibria with its two neighbouring solids. In rev-vdW-DF2's tests of this slab with Cl, CO and an adatom, a finer k-mesh than the energies' moved an energy of adsorption by up to 0.07 eV (5.8%), a wider cell (where the site was the same) by 0.02 eV (1.8%), and more held layers by 0.10 eV (8.0%), where the percentages are of those energies' mean size. The film is taken to be this form of the crystal, though it may grow in another, or be amorphous.", "method": "Plane-wave PAW DFT. rev-vdW-DF2 made the structures and vibrations, from starts that learned potentials proposed, and r²SCAN+rVV10, optB88-vdW and RPBE are single points on those structures. optB88-vdW is close kin to rev-vdW-DF2, so their agreement shows little, and RPBE has no dispersion, so it binds large fragments too weakly. A star marks what is adsorbed. Each fragment is alone in its cell on a clean face, where a film that grows is crowded and rough. Energies are electronic, with no zero-point energy unless they say so. The slab is Al64Cu24, with its lowest 48 atoms held, in a cell of 1.46 nm² by 25 Å, with a dipole correction. Its k-mesh is 3×3 for structures and 3×3 for energies, which are extrapolated from a Gaussian smearing of 0.2 eV. Each energy had a search for lower electronic states. rev-vdW-DF2's also tested for a magnet, and the other methods have spin only where it found one. Free molecules and solids were relaxed in rev-vdW-DF2 too, in cells and meshes of their own, and each method has one cutoff for them and the slab. Atoms count as bonded within 1.22 times the sum of their covalent radii plus 0.1 Å, and hollows of different stacking aren't told apart. Wavenumbers are with the slab held still, so by the reduced mass the stretch of a bond to one of its atoms is too low, by up to about half where that atom is much the lighter.", "search": "The learned potential PET-MAD relaxed 112 starts, which were made by docking it at random sites. It then tried 96 changes to the lowest. Another learned potential relaxed 144 more starts. DFT relaxed 5 of the proposed structures.", "known_errors": ["Against 9 binding energies of H, O and small molecules on Ru, Rh and Ir, derived from measurements, the mean absolute error was 0.33 eV (29% of the mean size) in rev-vdW-DF2, 0.49 (43%) in r²SCAN+rVV10, 0.33 (29%) in optB88-vdW and 0.29 (25%) in RPBE. In rev-vdW-DF2, all of them were too strong. RPBE's error is mostly that of NH₃ and two alkanes, which it binds too weakly or not at all. In rev-vdW-DF2, 7 differences between them of over 0.2 eV (0.61 on average) were 25% off, and 100% had the right sign. So rev-vdW-DF2 missed our pass mark (0.2 eV and 25%, with differences under 50% off and 85% right in sign). Trends between faces are barely tested. No measured case had a halogen, a precursor or a large ligand, or was on Mo or a compound.", "In all 26 whole reactions that were checked against tabulated enthalpies (of metal halides, carbonyls and RuO₄), all four methods put the way from the gaseous precursor to the film too far uphill, by a mean 1.6 to 1.9 eV a molecule (47% to 57% of the mean size). Their spread doesn't show this error, and how it's shared among the steps is unknown.", "A random 75 early fragments were searched again, about three times as hard and from another seed. In rev-vdW-DF2 that found a state over 0.1 eV lower (3% of a mean formation energy) in 6 of them, by at most 0.8 eV. The larger ones among them had had about 50 to 65 starts on PET-MAD, where later ones have 112."], "formation_energy_eV": {"reaction": "Cu(solid) + 4 CH4(g) + 2 NH3(g) → Cu(CH3NC(CH3)NCH2)* + 7 H2(g)", "rev-vdW-DF2": 3.36, "r²SCAN+rVV10": 4.02, "optB88-vdW": 3.17, "RPBE": 4.85, "range": "1.68 eV, 44% of their mean size (0.85 eV without RPBE)", "signs": "agree"}, "in_rev-vdW-DF2": {"bonded": "Cu to 4 Al and 1 Cu; C to 1 Al; N to 1 Al", "bonds_to_the_slab_Å": {"Cu1–Cu(s)": [2.36], "Cu1–Al(s)": [2.52, 2.56, 2.57, 2.58], "C2–Al(s)": [2.05], "N5–Al(s)": [1.91]}, "own_bonds_Å": {"C2–N5": 1.47, "N5–C6": 1.34, "C6–C7": 1.5, "Cu1–N11": 1.91, "C6–N11": 1.33, "N11–C12": 1.46}, "bader_charge_e": -1.88, "bader_charges_e": {"Cu1": -0.5, "C2": -0.3, "N5": -1.38, "C6": 1.02, "C7": 0.01, "N11": -1.12, "C12": 0.35}, "work_function_eV": {"clean": 4.06, "with_it": 3.54}, "d_band_centre_of_the_bonded_atoms_when_clean_eV": -3.8, "largest_move_of_a_slab_atom_Å": 0.52, "poses_and_their_eV_above_it_on_the_structures_mesh": [["Cu to 4 Al and 1 Cu; C to 1 Al; N to 1 Al", 0.0], ["Cu to 4 Al and 1 Cu; C to 1 Al; N to 2 Al", 0.06], ["Cu to 4 Al and 1 Cu; C to 1 Al; N to 1 Al (×2)", 0.25], ["Cu to 4 Al; C to 1 Al; N to 1 Al", 0.26]], "structure_Å": "Cu1 0.00 0.00 1.30; C2 4.03 -1.75 2.24; H3 4.11 -2.77 2.67; H4 4.60 -1.07 2.89; N5 2.62 -1.33 2.13; C6 1.89 -0.99 3.20; C7 2.42 -1.23 4.59; H8 2.81 -0.29 5.02; H9 3.24 -1.96 4.58; H10 1.63 -1.60 5.26; N11 0.70 -0.42 3.03; C12 -0.11 -0.07 4.20; H13 0.44 0.59 4.90; H14 -0.45 -0.96 4.76; H15 -1.00 0.47 3.87; Cu(s) 0.13 -0.02 -1.06; Al(s) 1.16 1.98 0.13; Al(s) 2.10 -1.07 0.31; Al(s) -1.99 0.98 0.11; Al(s) -0.87 -2.09 0.07; Al(s) 4.95 -1.90 0.41"}, "doubts": ["Some of these results are doubtful; see the notes after them."], "notes_on_the_results": {"doubts": ["In DFT 1 of its 5 starts didn't stay whole, and the lowest of those became Cu* + CH3NC(CH3)NCH2*, so this minimum may be a high and short-lived one, whose energy is no guide to how strongly the face binds it."]}, "run_times": ["a search for a fragment's poses with the learned potential PET-MAD (103 atoms): 776 s on 16 vCPUs (AMD EPYC).", "relaxations with a learned potential, and not DFT (103 atoms): 27 s on one shared H100.", "rev-vdW-DF2 relaxation of a slab, 5 runs (103 atoms): 160 to 337 s each on 32 vCPUs (AMD EPYC, Intel Xeon).", "rev-vdW-DF2 relaxation of a slab (88 atoms): 45 s on 16 vCPUs (AMD EPYC).", "rev-vdW-DF2 single point on a slab, with a search for lower electronic states, 4 runs (88 to 103 atoms): 29 to 369 s each on 16 vCPUs (AMD EPYC).", "r²SCAN+rVV10 single point on a slab, with a search for lower electronic states, 2 runs (88 to 103 atoms): 112 to 237 s each on 16 vCPUs (AMD EPYC).", "optB88-vdW single point on a slab, with a search for lower electronic states, 2 runs (88 to 103 atoms): 32 to 88 s each on 16 vCPUs (AMD EPYC).", "RPBE single point on a slab, with a search for lower electronic states, 2 runs (88 to 103 atoms): 34 to 59 s each on 16 vCPUs (AMD EPYC).", "rev-vdW-DF2 force constants of an adsorbate by finite differences in the DFT code, 3 runs (103 atoms): 868 to 1,277 s each on 16 vCPUs (AMD EPYC)."]}